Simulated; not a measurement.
{"formula": "CsH2PO4", "space_group": "P2_1/m", "property": "relaxed structure and ground state", "method": {"name": "r²SCAN+D3", "program": "dft", "in_general": "The crystal is relaxed with density functional theory in a plane-wave PAW code, using r²SCAN+D3, with spin. That is r²SCAN, a meta-GGA functional, with the D3(BJ) correction for dispersion forces. DFT starts from a learned potential's guess (PET-MAD or PET-OMat) where that lies near the starting structure, and from the starting structure too where the guess goes far. A few collinear magnetic orders are tried wherever a moment survives, and the relaxation keeps the starting symmetry unless such an order lowers it. All this is at 0 K, for perfectly ordered crystals, without zero-point energy, spin–orbit coupling or a Hubbard U. D3 adds an attraction between pairs of atoms, whose strength goes by their elements and their numbers of neighbours. It is used with Becke–Johnson damping and without its three-body term. D4 has one, but its pair terms differ too, since they depend on charges and have other fitted numbers. In the binding between layers, chains or molecules, that difference outweighed the triples in about half of 38 crystals that we compared. For some elements the pairs' strength can change abruptly with the number of neighbours, which put steps of up to 75 meV per atom in the energies of their measured crystals as we scaled the cells. Such steps turned up with Cr, Mn, Fe, Co, Ni, Ge, Mo, Tc, Ru, Pd, In, Sn, W, Re, Tl and Pb, though seldom with some of them.", "caveats": ["In the real crystal, the H of each of the shortest hydrogen bonds lies in one of two places at random. Here it lies midway between them."]}, "structure": {"cell": {"a": 4.893, "b": 6.239, "c": 7.784, "beta": 107.77}, "sites": [["Cs", "2e", 0.4793, 0.25, 0.7359], ["H", "2a", 0, 0, 0], ["H", "2e", 0.673, 0.25, 0.3559], ["P", "2e", 0.0253, 0.25, 0.2355], ["O", "2e", 0.3453, 0.25, 0.3203], ["O", "2e", 0.8883, 0.25, 0.3948], ["O", "4f", 0.0877, 0.547, 0.8774]], "relaxed_in": "r²SCAN+D3", "starting_structure": "a calculated one from the Materials Project", "before_relaxation": {"space_group": "P2_1/m", "cell": {"a": 4.949, "b": 6.589, "c": 8.039, "beta": 107.82}, "sites": [["Cs", "2e", 0.4494, 0.25, 0.7318], ["H", "2a", 0, 0, 0], ["H", "2e", 0.6723, 0.25, 0.345], ["P", "2e", 0.0316, 0.25, 0.2298], ["O", "2e", 0.3501, 0.25, 0.318], ["O", "2e", 0.8885, 0.25, 0.3828], ["O", "4f", 0.0796, 0.5555, 0.8802]]}}, "values": {"volume_Å3_per_atom": 14.14, "density_g_per_cm3": 3.37, "formation_energy_eV_per_atom": -1.985, "band_gap_eV": 6.1, "least_direct_gap_eV": 6.21, "magnetic_order": "none"}, "measured": ["Measured at an unlisted temperature, in space group P2_1: a = 4.883 Å, b = 6.372 Å, c = 7.906 Å and β = 107.73° (Itoh et al., Journal of the Physical Society of Japan 52, 2626, 1983; COD 1535907). That crystal had deuterium in place of hydrogen. The relaxed volume is 3.4% smaller. The relaxed crystal is more symmetric than the measured one: its cell's shape differs by strains of up to 1.4%, and its atoms are displaced by up to 0.22 Å."], "notes_on_the_results": {"notes": ["Relaxed CsH₂PO₄: space group P2_1/m, 16 atoms in the primitive cell, 14.14 Å³ per atom, 3.37 g/cm³", "Neighbours: Cs has 13 O at 3.10 to 3.78 Å. H1 has 2 O at 1.20 Å (180° apart). H2 has 1 O at 1.00 Å, and faces 1 O at 1.54 Å (O–H···O 173°). P has 4 O (1 at 1.50, 2 at 1.54 and 1 at 1.58 Å). O1 has 1 P at 1.50 Å and 3 Cs (1 at 3.10 and 2 at 3.30 Å). O2 has 1 H at 1.00 Å, 1 P at 1.58 Å and 4 Cs (1 at 3.27, 2 at 3.59 and 1 at 3.78 Å). O3 has 1 H at 1.20 Å, 1 P at 1.54 Å and 3 Cs (1 at 3.10, 1 at 3.36 and 1 at 3.39 Å). The shortest Cs–P distance is 3.85 Å.", "Formation energy: −1.985 eV per atom, from bcc Cs (space group Im-3m), H₂ molecules, black P (space group Cmce; measured enthalpies start from red P or else from white P, which lies higher) and O₂ molecules.", "Magnetism: no moments survive from a start with parallel spins.", "Band gap (r²SCAN+D3): 6.10 eV, indirect, from the zone-boundary point k = (0.5, 0, 0) to Γ. The least direct gap is 6.21 eV, at Γ. Here k is in the reciprocal axes of the conventional cell."]}, "run_times": {"this_calculation": ["The learned potential PET-MAD, first guess at the structure, which DFT may not use (16 atoms): 13 s on 4 vCPUs (Intel Xeon).", "r²SCAN+D3 single point (16 atoms, 40 k-points, spin-polarised): 8 s on 4 vCPUs (AMD EPYC).", "r²SCAN+D3 single point (16 atoms, 162 k-points): 12 s on 16 vCPUs (Intel Xeon).", "r²SCAN+D3 relaxation (16 atoms, 40 k-points, 8 steps): 13 s on 16 vCPUs (Intel Xeon).", "r²SCAN+D3 single point with band energies (16 atoms, 54 k-points, bands at 101 k-points): 19 s on 16 vCPUs (AMD EPYC).", "r²SCAN+D3 single point with band energies (16 atoms, 54 k-points, bands at 10 k-points): 5 s on 4 vCPUs (AMD EPYC).", "s-dftd3, D3 dispersion energies at several volumes (16 atoms): 1 s on 4 vCPUs (Intel Xeon).", "Together these used 14 vCPU-minutes."]}}